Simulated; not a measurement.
{"formula": "Li2CdGeS4", "space_group": "Pmn2_1", "property": "the gap in a hybrid whose exact exchange follows the crystal's screening at every distance", "method": {"name": "a range-separated dielectric-dependent hybrid, starting from the crystal as relaxed in r²SCAN", "program": "dft", "run_in": "DD-RSH-CAM with spin–orbit coupling", "in_general": "DD-RSH-CAM (Chen et al., 2018, Phys. Rev. Materials 2, 073803) has full exact exchange at short range, and at long range a share 1/ε∞, by r²SCAN. Elements beyond Ni bring spin–orbit coupling, except beside some lanthanides. Zero-point motion is omitted. On 37 semiconductors without O or Cu, at measured cells, its mean error was 0.16 eV, and plain HSE06's 0.22. Many oxides' gaps are 0.5 to 1 eV too wide. The DFT code gives the permittivity, the screening and the levels. Our own scripts fit the range, and find the band edges, taking levels between the k-mesh's points from a like hybrid of shorter range."}, "notes": ["The DFT code calculated the crystal as relaxed in r²SCAN, with no atom moved, and made its orbitals self-consistent in the dielectric-dependent hybrid DD-RSH-CAM. Here its share of exact exchange falls from 100% at short range to 22.0% at long range, and the rest is PBE's. The share is half way down when two electrons are 0.39 Å apart."], "structure": {"cell": {"a": 7.775, "b": 6.856, "c": 6.403}, "sites": [["Li", "4b", 0.2462, 0.1703, 0], ["Cd", "2a", 0, 0.3513, 0.4987], ["Ge", "2a", 0, 0.6738, 1.001], ["S", "2a", 0, 0.365, 0.8981], ["S", "2a", 0, 0.6926, 0.3473], ["S", "4b", 0.2289, 0.8319, 0.8797]], "relaxed_in": "r²SCAN", "starting_structure": "a measured one from the Crystallography Open Database"}, "values": {"band_gap_by_DD-RSH-CAM_in_eV": 4.31, "excess_of_the_least_direct_gap_over_the_band_gap_by_DD-RSH-CAM_in_eV": 0, "electronic_permittivity_by_r²SCAN": 4.54, "inverse_range_of_the_screening_in_Å⁻¹": 1.22}, "notes_on_the_results": {"notes": ["The share at long range is the inverse of the electronic permittivity, which by perturbation theory in r²SCAN is 4.54, the mean of the principal values 4.26, 4.61 and 4.76.", "The inverse range, μ = 1.22 Å⁻¹, is fitted to the screening, as calculated at 1426 wavevectors in the random-phase approximation on r²SCAN's bands.", "Band gap in DD-RSH-CAM, with spin–orbit coupling: 4.31 eV, direct, at Γ. Without the coupling the band gap is 4.32 eV. The change that the coupling makes was found on a coarser k-mesh."]}, "run_times": {"this_calculation": ["r²SCAN DFPT permittivity and Born charges with their ground state (16 atoms, 48 k-points, further k-points of its own for the field's response): 57 s on 16 vCPUs (Intel Xeon).", "RPA@r²SCAN dielectric matrix at one q-point with its ground state (16 atoms, 2 k-points, 1,424 empty bands, 150 eV screening cutoff): 20 s on 16 vCPUs (AMD EPYC).", "DD-RSH-CAM single point, 2 runs (16 atoms): 33 s (3×3×3 k-mesh) and 1.9 min (36 k-points) on 16 vCPUs.", "DD-RSH-CAM's screened stand-in single point with band energies, 2 runs (16 atoms, bands at 8 k-points): 75 s (3×3×3 k-mesh) and 2.0 min (36 k-points) on 16 vCPUs (AMD EPYC).", "r²SCAN+SOC single point with band energies (16 atoms, 3×3×3 k-mesh, with a search for the band edges over many further k-points): 14 s on 16 vCPUs (AMD EPYC).", "DD-RSH-CAM+SOC single point (16 atoms, 3×3×3 k-mesh): 11 min on 16 vCPUs (Intel Xeon).", "Together these used 5.0 vCPU-hours."]}}